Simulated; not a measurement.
{"formula": "SrLaPt2As2", "space_group": "P-3m1", "property": "phonon-limited electrical resistivity", "method": {"name": "Harmonic phonons and their coupling to the electrons by linear response in PBEsol, with spin–orbit coupling, and then the Boltzmann equation, whose result our own script scales to the converged plasma energy", "program": "dft", "known_error": "In our tests on 16 heavy metals it gave 0.6 to 1.3 times the measured resistivities, and typically 0.85 times."}, "notes": ["The mesh of phonons stands for a supercell 11 Å wide. The electrons' smearing of 0.4 eV, with which the phonons were calculated, can hide a weak charge-density wave. For the sums over the Fermi surface, the phonons and their coupling were interpolated onto a much denser mesh.", "The resistivity that is given without an axis is the inverse of the conductivity's mean over directions, the mean free path is a mean too, and the plasma energy a root mean square.", "In our tests on 19 superconductors, which were without spin–orbit coupling, λ in PBEsol missed the value inferred from experiment by a factor of 1.4 on average.", "It's in PBEsol since we don't run r²SCAN's linear response with spin–orbit coupling."], "caution": "Some of these results are doubtful; see the notes after them.", "values": {"resistivity_300K_microohm_cm": 32, "resistivity_by_axis_300K_microohm_cm": {"a": 22, "c": 620}, "resistivity_rise_300K_percent_per_K": 0.35, "resistivity_77K_microohm_cm": 6.4, "resistivity_of_8nm_wire_along_best_of_three_axes_300K_microohm_cm": 35, "current_weighted_mean_free_path_300K_nm": 8.1, "drude_lifetime_300K_fs": 13, "electronic_thermal_conductivity_by_wiedemann_franz_300K_W_per_m_K": 23, "plasma_energy_eV": 3.5, "plasma_energy_by_axis_eV": {"a": 4.2, "c": 0.77}, "root_mean_square_fermi_speed_1e6_m_per_s": 0.6, "states_of_both_spins_at_fermi_level_per_eV_per_atom": 0.28, "electron_phonon_coupling_lambda": 0.33, "transport_electron_phonon_coupling": 0.33, "phonon_energy_below_which_half_of_the_transport_coupling_lies_meV": 9.4, "phonon_energy_below_which_half_of_the_resistivity_at_77K_lies_meV": 8.4}, "structure": {"cell": {"a": 4.32, "c": 8.593}, "sites": [["Sr", "1a", 0, 0, 0], ["La", "1b", 0, 0, 0.5], ["Pt", "2d", "1/3", "2/3", 0.2592], ["As", "2d", "1/3", "2/3", 0.7429]], "relaxed_in": "r²SCAN", "starting_structure": "a calculated one from the Alexandria database"}, "ground_state": {"method": "r²SCAN", "program": "dft", "energy_above_hull_meV_per_atom": 0, "magnetic_order": "none"}, "notes_on_the_results": {"notes": ["The values aren't for the structure given, but for the one to which it relaxes again in PBEsol without spin–orbit coupling, where its volume is 2.8% smaller.", "In μΩ cm, the resistivity is 1207 times the transport coupling, λ_tr, over the square of the plasma energy in eV, times 0.98 for how fully 300 K excites the phonons, and times 0.98 for the rest: the current favours the states that scatter least, and the bands change within kT of the Fermi level. The rise with temperature and the value at 77 K are by Ziman's formula, which at 77 K lay 10 to 80% above the full Boltzmann equation in our tests.", "The wire is a square one along a, the best of three directions at right angles, whose walls scatter every electron diffusely. Wires in other directions may differ: in our two tests on cubic metals, they gave up to 7% more in NiAl, and about twice as much in ReO₃.", "The mean free path isn't scaled to the converged plasma energy, and its convergence with the mesh for the Fermi surface wasn't checked. With an eighth of the points on the mesh for the Fermi surface, the resistivity comes out 2% lower, and the wire's differs by 1%. The full mesh's density of states is within 3% of the converged one. The phonons' own mesh wasn't refined. The phonons were calculated directly at none of the wavevectors that would double the primitive cell, so an instability there could be missed."]}, "run_times": {"this_property": ["PBEsol single point, 2 runs (6 atoms): 9 s (81 k-points) and 9 s (882 k-points) on 4 vCPUs.", "PBEsol relaxation (6 atoms, 375 k-points, 5 steps): 23 s on 4 vCPUs (Intel Xeon).", "PBEsol+SOC DFPT electron–phonon coupling with its ground state, Boltzmann resistivity and Eliashberg equations (6 atoms, 243 k-points, 9-point q-mesh, 4,608-point fine k- and q-mesh): 96 min on 60 vCPUs (Intel Xeon).", "Together these used 96 vCPU-hours."]}}